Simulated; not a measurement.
{"formula": "NiZn3", "space_group": "Pm-3m", "property": "orbital make-up of the electronic states", "method": {"name": "r²SCAN, with Löwdin's projections of the states", "program": "our DFT code", "known_error": "In our tests on 61 crystals, our DFT code and VASP agreed within 0.05 eV on a centre and 1 point on a share nine times in ten, but another choice of orbitals often changes a share by 10 to 60% of itself, and typically moves a centre by 0.1 eV, or by 0.3 for an early metal's d and 0.7 for a metal's p."}, "notes": ["Our DFT code projects the states on free atoms' orbitals, made orthogonal by Löwdin's method, and our own script averages over energy, so counts and shares are approximate.", "A shell's centre is the mean energy of the middle 80% of its filled states, over all its element's atoms, and its marks are the means around their 10% and 90% points. Its count includes its share of the bonds, so a formally empty shell has one too.", "In our tests against measurement (in arXiv:1505.05245 and arXiv:2007.11150), r²SCAN put the d states of Zn and Cd 1.6 to 3.2 eV too high.", "Energies are from the Fermi level, and states are counted down to −12 eV, or −17 for Zn 3d. A shell may have gaps between its marks, so its centre is a mean and needn't be a level. Weight in a distant band can pull a mark far out, and the centre too.", "Densities of states are of both spins, and are converged to about 5%, except beside narrow peaks and in dips. Those at the Fermi level are averaged over about 0.1 eV, so beside a steep edge they take in its tail."], "caution": "Some of these results are doubtful; see the notes after them.", "structure": {"cell": {"a": 3.69}, "sites": [["Ni", "1a", 0, 0, 0], ["Zn", "3c", 0, 0.5, 0.5]], "relaxed_in": "r²SCAN", "starting_structure": "a calculated one from the Alexandria database"}, "values": {"filled_shells": {"Ni 3d": {"electrons_per_atom": 9.1, "centre_eV": -1.84, "lower_mark_eV": -3.0, "upper_mark_eV": -0.9}, "Zn 3d": {"electrons_per_atom": 10.0, "centre_eV": -7.85, "lower_mark_eV": -8.5, "upper_mark_eV": -7.2}}, "states_at_the_fermi_level_per_eV_per_atom": 0.34, "mean_states_per_eV_per_atom_in_ranges_from_the_fermi_level": {"−1.5 to 0 eV": 0.71, "−0.3 to 0 eV": 0.38, "0 to 0.3 eV": 0.31, "0 to 1.5 eV": 0.24}, "shares_at_the_fermi_level_percent": {"Ni 3d": 37, "Zn 3d": 2, "the rest": 62}, "states_at_the_fermi_level_per_eV_per_atom_of_its_element": {"Ni 3d": 0.5, "Zn 3d": 0.008}}, "ground_state": {"method": "r²SCAN", "program": "our DFT code", "energy_above_hull_meV_per_atom": 43, "magnetic_order": "none"}, "notes_on_the_results": {"notes": ["Within 1.5 eV of the Fermi level the density of states, per eV and atom and averaged over about 0.1 eV, is highest (1.81) at −1.35 eV. It stays above half of that from −1.53 to −1.23 eV, which reaches beyond those 1.5 eV. Within 1.5 eV of the Fermi level it is lowest (0.18) at +1.30 eV.", "The rest of the states lies in shells that aren't named, such as most elements' outer s, or in no orbital, as between the atoms. At the Fermi level it is so large that the named shells are a poor description. Most metals' empty p shells aren't projected on, so their neighbours' counts and shares take in part of that weight.", "The remaining notes are on the crystal's structure and ground state.", "Another structure of this formula, one from the Materials Project in space group I4/mmm, lies 10 meV per atom below the crystal."]}, "run_times": {"this_property": ["Our DFT code, r²SCAN single point with density of states (4 atoms, 10×10×10 k-mesh, 18×18×18 k-mesh for the density of states): 8 s on 4 vCPUs (AMD EPYC)."]}}